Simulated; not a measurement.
{"formula": "Rb2U2ZrS6", "space_group": "C2/m", "property": "electric field gradients and quadrupole couplings", "method": {"name": "r²SCAN+rVV10", "program": "dft", "known_error": "In our tests on 74 crystals, none a known magnet or with a U, 83 quadrupole couplings lay typically 10% from the measured ones, but small ones can be far off, and in four salts with nearly degenerate d orbitals Fe's Mössbauer splittings were mostly 1.6 to 3 times too large."}, "notes": ["The gradients are for atoms at rest. Vzz is the tensor's principal value of largest size. A coupling is the size of eQVzz/h, for the isotope's tabulated quadrupole moment Q (Stone, IAEA, INDC(NDS)-0833, 2021). A site's number counts its element's sites in the structure's order.", "Spin–orbit coupling is left out, which can move the gradients at and beside U. In our tests it moved some heavy elements' by next to nothing, and Bi's in Bi₂Se₃ by over half.", "The gradients are those of the magnetic state, whose order, uneven filling of the orbitals or slight distortion can give a site a gradient or an asymmetry that the structure's symmetry forbids. Where it makes a site's atoms differ, the largest is given. An NQR line leaves out the hyperfine field of that order, which would split it.", "The remaining notes are on the crystal's structure and ground state.", "A partly filled 5f shell has several states in r²SCAN, and a calculation can end in one that is up to 0.1 eV per atom above the lowest, with another gap and another ranking of the magnetic orders.", "The ground state's moments on uranium are the spins alone, without the orbital moments that spin–orbit coupling brings. The real moments on uranium, and their order, may be quite different, or they may vanish.", "r²SCAN puts the filled 5f levels of uranium too high and the empty ones too low, which can close a gap, and then makes its magnetic order unreliable.", "r²SCAN+rVV10 can give a metal moments that are too large, or that the real one lacks, and can choose the wrong order."], "caution": "Some of these results are doubtful; see the notes after them.", "structure": {"cell": {"a": 6.882, "b": 11.803, "c": 8.128, "beta": 106.51}, "sites": [["Rb", "4g", 0, 0.1696, 0], ["U", "4h", 0, 0.334, 0.5], ["Zr", "2c", 0, 0, 0.5], ["S", "4i", 0.2487, 0, 0.3094], ["S", "8j", 0.2226, 0.1578, 0.6907]], "relaxed_in": "r²SCAN+rVV10", "starting_structure": "a calculated one from the Alexandria database"}, "values": {"sites": {"Rb": {"Vzz_1e21_V_per_m2": -5.71, "asymmetry": 0.1, "Vzz_axis": "at 44° to its shortest bond (to S)", "isotope": "87Rb", "quadrupole_coupling_size_MHz": 18.4, "highest_NQR_line_MHz": 9.22}, "U": {"Vzz_1e21_V_per_m2": null}, "Zr": {"Vzz_1e21_V_per_m2": -0.64, "asymmetry": 0.82, "isotope": "91Zr", "quadrupole_coupling_size_MHz": 2.72, "highest_NQR_line_MHz": 0.741}, "S1": {"Vzz_1e21_V_per_m2": 1.58, "asymmetry": 0.23, "isotope": "33S", "quadrupole_coupling_size_MHz": 2.65, "highest_NQR_line_MHz": 1.33}, "S2": {"Vzz_1e21_V_per_m2": 1.81, "asymmetry": 0.24, "isotope": "33S", "quadrupole_coupling_size_MHz": 3.04, "highest_NQR_line_MHz": 1.54}}}, "ground_state": {"method": "r²SCAN+rVV10", "program": "dft", "energy_above_hull_meV_per_atom": 23, "magnetic_order": "ferromagnetic", "kind_of_order_is_decided_in_this_method": false}, "notes_on_the_results": {"notes": ["In 10²¹ V/m², Vzz comes out as +13.7 (asymmetry 0.02) at U. That isn't given as a value, since the f shell may be partly filled, and this calculation can't be relied on for which of its orbitals are filled.", "At Zr, S1 and S2, a coarser mesh of k-points may change the gradient by up to a quarter, or by 0.04 × 10²¹ V/m² where it is small.", "Where the asymmetry is near 1, Vzz's sign and axis say little.", "The remaining notes are on the crystal's structure and ground state.", "The magnetic order is undecided, since an order that lay near or below parallel spins in rougher runs has no final run on this structure.", "The ground state's bands, in r²SCAN+rVV10, touch or overlap only slightly, and that functional can close a real gap."]}, "run_times": {"this_property": ["r²SCAN+rVV10 single point with electric field gradients, with its SCF unconverged, 2 runs (22 atoms, spin-polarised): 17 min (160 k-points) and 41 min (336 k-points) on 16 vCPUs (Intel Xeon).", "r²SCAN+rVV10 single point with electric field gradients, 2 runs (22 atoms, spin-polarised): 27 min (160 k-points) and 47 min (336 k-points) on 32 vCPUs (Intel Xeon).", "Together these used 55 vCPU-hours."]}}